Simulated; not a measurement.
{"formula": "C18H12Br2O2", "space_group": "P2_1", "property": "electric field gradients and quadrupole couplings", "method": {"name": "r²SCAN+rVV10", "program": "dft", "known_error": "In our tests on 74 crystals, 83 quadrupole couplings of various elements lay typically 10% from the measured ones, and within 25% four times in five, though small ones can be far off."}, "notes": ["The gradients are for atoms at rest. Vzz is the tensor's principal value of largest size. A coupling is the size of eQVzz/h, for the isotope's tabulated quadrupole moment Q (Stone, IAEA, INDC(NDS)-0833, 2021). A site's number counts its element's sites in the structure's order.", "Our tests had no ²H. Where water or a CH₃, NH₃ or NH₄ group turns, a measured coupling is an average, and can be far smaller.", "The remaining notes are on the crystal's structure and ground state.", "In a crystal of molecules, the gap in r²SCAN+rVV10 was typically 35 to 45% narrower than by G₀W₀ in our tests."], "caution": "Some of these results are doubtful; see the notes after them.", "values": {"sites": {"C1": {"Vzz_1e21_V_per_m2": -2.66, "asymmetry": 0.96}, "C2": {"Vzz_1e21_V_per_m2": 4.83, "asymmetry": 0.08}, "C3": {"Vzz_1e21_V_per_m2": 2.19, "asymmetry": 0.14}, "C4": {"Vzz_1e21_V_per_m2": -2.61, "asymmetry": 0.88}, "C5": {"Vzz_1e21_V_per_m2": 4.6, "asymmetry": 0.11}, "C6": {"Vzz_1e21_V_per_m2": 2.16, "asymmetry": 0.65}, "C7": {"Vzz_1e21_V_per_m2": 2.55, "asymmetry": 0.26}, "C8": {"Vzz_1e21_V_per_m2": -2.93, "asymmetry": 0.57}, "C9": {"Vzz_1e21_V_per_m2": 2.27, "asymmetry": 0.16}, "C10": {"Vzz_1e21_V_per_m2": 2.87, "asymmetry": 0.91}, "C11": {"Vzz_1e21_V_per_m2": 2.43, "asymmetry": 0.31}, "C12": {"Vzz_1e21_V_per_m2": 2.14, "asymmetry": 0.65}, "C13": {"Vzz_1e21_V_per_m2": 2.54, "asymmetry": 0.25}, "C14": {"Vzz_1e21_V_per_m2": 2.81, "asymmetry": 0.13}, "C15": {"Vzz_1e21_V_per_m2": 2.92, "asymmetry": 0.21}, "C16": {"Vzz_1e21_V_per_m2": 3.09, "asymmetry": 0.11}, "C17": {"Vzz_1e21_V_per_m2": 2.99, "asymmetry": 0.14}, "C18": {"Vzz_1e21_V_per_m2": 2.62, "asymmetry": 0.27}, "H1": {"Vzz_1e21_V_per_m2": 2.81, "asymmetry": 0.08, "isotope": "2H", "quadrupole_coupling_size_MHz": 0.194, "highest_NQR_line_MHz": 0.15}, "H2": {"Vzz_1e21_V_per_m2": 2.64, "asymmetry": 0.11, "isotope": "2H", "quadrupole_coupling_size_MHz": 0.182, "highest_NQR_line_MHz": 0.142}, "H3": {"Vzz_1e21_V_per_m2": 2.74, "asymmetry": 0.1, "isotope": "2H", "quadrupole_coupling_size_MHz": 0.189, "highest_NQR_line_MHz": 0.147}, "H4": {"Vzz_1e21_V_per_m2": 2.74, "asymmetry": 0.1, "isotope": "2H", "quadrupole_coupling_size_MHz": 0.189, "highest_NQR_line_MHz": 0.147}, "H5": {"Vzz_1e21_V_per_m2": 2.67, "asymmetry": 0.08, "isotope": "2H", "quadrupole_coupling_size_MHz": 0.185, "highest_NQR_line_MHz": 0.142}, "H6": {"Vzz_1e21_V_per_m2": 2.61, "asymmetry": 0.1, "isotope": "2H", "quadrupole_coupling_size_MHz": 0.181, "highest_NQR_line_MHz": 0.14}, "H7": {"Vzz_1e21_V_per_m2": 2.93, "asymmetry": 0.06, "isotope": "2H", "quadrupole_coupling_size_MHz": 0.202, "highest_NQR_line_MHz": 0.155}, "H8": {"Vzz_1e21_V_per_m2": 2.89, "asymmetry": 0.08, "isotope": "2H", "quadrupole_coupling_size_MHz": 0.2, "highest_NQR_line_MHz": 0.153}, "H9": {"Vzz_1e21_V_per_m2": 2.91, "asymmetry": 0.05, "isotope": "2H", "quadrupole_coupling_size_MHz": 0.201, "highest_NQR_line_MHz": 0.154}, "H10": {"Vzz_1e21_V_per_m2": 2.91, "asymmetry": 0.06, "isotope": "2H", "quadrupole_coupling_size_MHz": 0.201, "highest_NQR_line_MHz": 0.154}, "H11": {"Vzz_1e21_V_per_m2": 2.89, "asymmetry": 0.07, "isotope": "2H", "quadrupole_coupling_size_MHz": 0.2, "highest_NQR_line_MHz": 0.153}, "H12": {"Vzz_1e21_V_per_m2": 2.87, "asymmetry": 0.05, "isotope": "2H", "quadrupole_coupling_size_MHz": 0.198, "highest_NQR_line_MHz": 0.151}, "O1": {"Vzz_1e21_V_per_m2": -19.6, "asymmetry": 0.9, "isotope": "17O", "quadrupole_coupling_size_MHz": 12.2, "highest_NQR_line_MHz": 3.27}, "O2": {"Vzz_1e21_V_per_m2": 18.4, "asymmetry": 0.86, "isotope": "17O", "quadrupole_coupling_size_MHz": 11.4, "highest_NQR_line_MHz": 3.07}, "Br1": {"Vzz_1e21_V_per_m2": 77.1, "asymmetry": 0.14, "Vzz_axis": "towards a neighbouring C", "isotope": "79Br", "quadrupole_coupling_size_MHz": 575, "highest_NQR_line_MHz": 289}, "Br2": {"Vzz_1e21_V_per_m2": 76.7, "asymmetry": 0.15, "Vzz_axis": "towards a neighbouring C", "isotope": "79Br", "quadrupole_coupling_size_MHz": 573, "highest_NQR_line_MHz": 287}}}, "structure": {"cell": {"a": 4.217, "b": 17.732, "c": 9.574, "beta": 92.48}, "sites": [["C", "2a", 0.0149, 0, 0.0789], ["C", "2a", 0.0214, 0.8683, 0.5668], ["C", "2a", 0.039, 0.101, 0.2533], ["C", "2a", 0.0482, 0.2032, 0.4276], ["C", "2a", 0.0755, 0.7287, 0.3405], ["C", "2a", 0.1357, 0.0277, 0.2118], ["C", "2a", 0.1505, 0.1302, 0.3849], ["C", "2a", 0.1495, 0.7459, 0.6575], ["C", "2a", 0.1706, 0.6444, 0.8335], ["C", "2a", 0.1757, 0.5433, 1.0076], ["C", "2a", 0.2681, 0.7171, 0.7894], ["C", "2a", 0.2808, 0.6167, 0.9668], ["C", "2a", 0.3448, 0.9866, 0.3003], ["C", "2a", 0.3566, 0.0871, 0.4708], ["C", "2a", 0.4539, 0.0166, 0.4274], ["C", "2a", 0.4198, 0.2319, -0.0045], ["C", "2a", 0.474, 0.7599, 0.8757], ["C", "2a", 0.4858, 0.6616, 0.0504], ["H", "2a", 0.0122, 0.2656, 0.7435], ["H", "2a", 0.2129, 0.3558, 0.3951], ["H", "2a", 0.1016, 0.9237, 0.6031], ["H", "2a", -0.0119, 0.3673, 0.5473], ["H", "2a", 0.1028, 0.6713, 0.3004], ["H", "2a", 0.3046, 0.7492, 0.3823], ["H", "2a", 0.2581, 0.2656, 0.9307], ["H", "2a", 0.4245, 0.9315, 0.2684], ["H", "2a", 0.442, 0.1101, 0.5702], ["H", "2a", 0.3794, 0.4844, 0.507], ["H", "2a", 0.4252, 0.1405, 0.8493], ["H", "2a", 0.4494, 0.3147, 0.1592], ["O", "2a", 0.1582, 0.2298, 0.5549], ["O", "2a", 0.2519, 0.8158, 0.6233], ["Br", "2a", 0.1289, 0.9009, 0.0267], ["Br", "2a", 0.3061, 0.5084, 0.1883]], "relaxed_in": "r²SCAN+rVV10", "starting_structure": "a measured one from the Crystallography Open Database"}, "ground_state": {"method": "r²SCAN+rVV10", "program": "dft", "energy_above_hull_meV_per_atom": 230, "magnetic_order": "none"}, "notes_on_the_results": {"notes": ["By Löwdin's projections, Br1's p orbital along the axis of Vzz holds 1.18 electrons, and the two across it 1.93 each on average; Br2's p orbital along the axis of Vzz holds 1.20 electrons, and the two across it 1.94 each on average. These counts move charge from anions to cations, so they compare only between sites with like neighbours, and to about 0.03 electron. In our tests such counts followed large changes of a gradient, but not always those of about 10%.", "Where the asymmetry is near 1, Vzz's sign and axis say little.", "The remaining notes are on the crystal's structure and ground state.", "The crystal's relaxation moved far from the starting structure."]}, "run_times": {"this_property": ["r²SCAN+rVV10 single point with electric field gradients (68 atoms, 64 k-points): 22 s on 16 vCPUs (AMD EPYC).", "r²SCAN+rVV10 single point (68 atoms, 64 k-points): 37 s on 16 vCPUs (AMD EPYC).", "Together these used 16 vCPU-minutes."]}}